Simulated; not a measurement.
{"formula": "SrV(AsO4)2", "space_group": "C2/m", "property": "effective masses", "method": {"name": "r²SCAN+U without spin–orbit coupling or phonons, as the bare bands' conductivity masses, averaged over each edge's carriers at 300 K", "program": "The DFT code and BoltzTraP2 26.3.1"}, "notes": ["A carrier's mass is the harmonic mean over directions.", "The distance to the next band is the least at one k-point, among the states within 0.1 eV of the edge.", "The masses are averaged over magnetic domains.", "The moments are held in their order, which a real crystal may have lost at 300 K. Another order, even of nearly the same energy, can halve or double a heavy mass.", "Values are capped at 50 mₑ. A heavier mass is only rough, and the interpolation's noise can make it far too light.", "These masses can depend strongly on the U, and with the same U two codes differed by a quarter in one of our tests. Real carriers in such a crystal may hop as small polarons, which are left out.", "The remaining notes are on the crystal's structure and ground state.", "r²SCAN+U can choose the wrong magnetic order, or give one to a crystal that really has none.", "A U can give moments to a compound with one d electron that really has none, as it does the metal SrVO₃, and VO₂, whose ions really pair."], "caution": "Some of these results are doubtful; see the notes after them.", "structure": {"cell": {"a": 8.063, "b": 5.452, "c": 7.413, "beta": 94.12}, "sites": [["Sr", "2a", 0, 0, 0], ["V", "2c", 0, 0, 0.5], ["As", "4i", 0.3719, 0, 0.713], ["O", "4i", 0.2291, 0, 0.5327], ["O", "4i", 0.3031, 0, 0.9177], ["O", "8j", -0.0104, 0.2435, 0.6944]], "relaxed_in": "r²SCAN+U (U = 1 eV on V)", "starting_structure": "a calculated one from the Open Quantum Materials Database"}, "values": {"electron_mass_mₑ": 8.3, "electron_masses_by_direction_mₑ": {"at 2° from a": 5.0, "along b": 7.3, "at 2° from the normal to the ab plane": 39}, "electron_density_of_states_mass_mₑ": 6.7, "effective_density_of_conduction_states_at_300_K_per_cm3": 4.3e+20, "distance_to_the_next_conduction_band_of_its_spin_eV": 0.16, "hole_mass_mₑ": 8.1, "hole_masses_by_direction_mₑ": {"along b": 3.5, "at 3° from the normal to the bc plane": 15, "at 3° from c": "over 50"}, "hole_density_of_states_mass_mₑ": 8.3, "effective_density_of_valence_states_at_300_K_per_cm3": 6e+20, "distance_to_the_next_valence_band_of_its_spin_eV": 0.71}, "ground_state": {"method": "r²SCAN+U", "program": "dft", "energy_above_hull_meV_per_atom": 30, "magnetic_order": "antiferromagnetic"}, "notes_on_the_results": {"notes": ["Holes: 3.46 mₑ along b, 15.3 at 3° from the normal to the bc plane and 56 at 3° from c, with a harmonic mean of 8.06. Their density-of-states mass, with all bands and valleys, is 8.29 mₑ. At the edge's own wavevector, the next band of its spin lies 1.10 eV lower. Among the states within 0.1 eV of the edge, that vertical distance falls to about 0.71 eV.", "The gap of these bands, 1.51 eV, is well under HSE06's, 3.12, but HSE06 can overstate the gaps of such compounds, so either may be the nearer.", "The magnetic cell is twice as large as the crystal's primitive cell. That folds the bands, so the next band can be the same one, brought from another wavevector."], "on_the_method": {"known_error": "We have no test on magnets or on bands as narrow as its electrons' and holes', whose masses depend strongly on the functional and the U, and whose real carriers often hop as small polarons."}}, "run_times": {"this_property": ["r²SCAN+U single point with band energies, 4 runs (24 atoms, 128 k-points, spin-polarised): from 65 s (bands at 101 k-points) to 2.0 min (bands at 320 k-points) on 16 vCPUs, summing to 5.9 min.", "BoltzTraP2, band interpolation and Boltzmann transport (24 atoms, 6 bands, 366 irreducible k-points): 4 s on 4 vCPUs (Intel Xeon).", "Together these used 94 vCPU-minutes."]}}